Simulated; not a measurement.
{"formula": "BaPt5", "space_group": "P6/mmm", "property": "relaxed structure and formation energy", "method": {"name": "r²SCAN", "program": "our DFT code", "known_error": "On alloys and other crystals with few anions or none in our tests, it missed measured formation enthalpies by 0.05 eV per atom and volumes by 1.5% on average."}, "notes": ["A learned potential took the relaxation's first steps, and DFT finished it. No distortion of lower symmetry was looked for, except any that an order of spins or orbitals brings, so the crystal may be unstable against one.", "The values with spin–orbit coupling rest on a further run, with no atom moved. All the others leave it out. In our tests on six compounds, our DFT code and VASP differed by 0.01 eV per atom on average in the coupling's effect on the formation energy.", "The hull is built from a list of measured and predicted phases of these elements, in the same method. Most of those were relaxed by a learned potential and then loosely by DFT, which in a few left the potential's cell as it was.", "In our tests the cohesive energies of 22 transition metals missed by 0.4 eV per atom on average, and a compound carries its elements' errors in proportion.", "The states at the Fermi level are averaged over about 0.1 eV.", "A label such as Pt1 counts that element's sites, in the structure's order.", "The formation energy is relative to bcc Ba and fcc Pt.", "Our list of phases has no other structure of this formula, so none was compared."], "structure": {"cell": {"a": 5.572, "c": 4.323}, "sites": [["Ba", "1a", 0, 0, 0], ["Pt", "2c", "1/3", "2/3", 0], ["Pt", "3g", 0.5, 0, 0.5]], "relaxed_in": "r²SCAN", "before_relaxation": {"source": "a calculated one from the Materials Project", "space_group": "P6/mmm", "cell": {"a": 5.592, "c": 4.319}, "sites": [["Ba", "1a", 0, 0, 0], ["Pt", "2c", "1/3", "2/3", 0], ["Pt", "3g", 0.5, 0, 0.5]]}}, "values": {"formation_energy_eV_per_atom": -0.566, "energy_above_hull_meV_per_atom": 0, "cohesive_energy_eV_per_atom": 5.64, "band_gap_eV": 0.0, "states_at_fermi_level_per_eV_per_atom": 0.5, "unenhanced_sommerfeld_coefficient_mJ_per_K2_per_mol_of_atoms": 1.18, "density_g_per_cm3": 15.9, "volume_Å3_per_atom": 19.37, "magnetic_order": "none", "formation_energy_with_spin_orbit_eV_per_atom": -0.534, "band_gap_with_spin_orbit_eV": 0.0, "states_at_fermi_level_with_spin_orbit_per_eV_per_atom": 0.51, "dimensions_of_bonding": 3, "is_polar": false, "nearest_neighbours_Å": {"Pt–Pt": 2.69, "Ba–Pt": 3.22}, "neighbours": {"Ba": "18 Pt (6 at 3.22 and 12 at 3.53 Å)", "Pt1": "9 Pt (6 at 2.69 and 3 at 3.22 Å) and 3 Ba at 3.22 Å", "Pt2": "8 Pt (4 at 2.69 and 4 at 2.79 Å) and 4 Ba at 3.53 Å [icosahedron]"}, "lowest_mixture_of_other_formulas": [{"formula": "BaPt3", "space_group": "R-3m", "share_of_atoms": 0.667, "formation_energy_eV_per_atom": -0.715, "structure_is_from": "Alexandria"}, {"formula": "Pt", "share_of_atoms": 0.333}], "energy_above_that_mixture_meV_per_atom": -90}, "measured": ["Measured: density 16.21 g/cm³ (CaCu5 type, X-ray density, X-ray powder diffraction)."], "notes_on_the_results": {"notes": ["The relaxed crystal is itself among the listed phases, one from the Materials Project, and the Materials Project or the COD lists a sample in its space group.", "No lower state came from starting with parallel or opposed spins."]}, "run_times": {"relaxation_and_ground_state": ["Our DFT code, r²SCAN single point, 11 runs: from 4 s (6 atoms, 392 k-points, light settings) to 54 s (6 atoms, 392 k-points, spin-polarised, light settings) on 4 vCPUs, summing to 4.5 min.", "Our DFT code, r²SCAN relaxation (6 atoms, 441 k-points, 4 steps): 30 s on 4 vCPUs (Intel Xeon).", "Our DFT code, r²SCAN relaxation (6 atoms, 972 k-points, 4 steps): 8 s on 16 vCPUs (AMD EPYC).", "Our DFT code, r²SCAN single point with band energies (6 atoms, 441 k-points, bands at 166 k-points): 16 s on 4 vCPUs (Intel Xeon).", "Our DFT code, r²SCAN single point with density of states (6 atoms, 189 k-points, 1,512-point k-mesh for the density of states): 9 s on 4 vCPUs (AMD EPYC).", "Our DFT code, r²SCAN+SOC single point with density of states (6 atoms, 189 k-points, 1,512-point k-mesh for the density of states): 22 s on 16 vCPUs (AMD EPYC).", "Together these used 30 vCPU-minutes."]}}